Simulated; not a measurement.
{"formula": "Cu2Al2SeS3", "space_group": "C2", "property": "point defect", "of": {"defect": "Cu vacancy"}, "method": {"name": "DD-RSH-CAM supercell at one k-point, with the atoms held where r²SCAN left them after a search in PBEsol, and corrected for its size", "program": "VASP 6.6.1, with our DFT code for the band gap and the permittivities, and pydefect 0.10.1 for the correction", "known_error": "This sort of defect wasn't checked systematically, but donors' levels deeper than 0.1 eV were 0.4 eV from measured ones on average, and anion vacancies' 0.2 eV."}, "notes": ["Charges from +1 to −1 were calculated, in a supercell of 48 atoms whose images lie 10.0 Å apart. There, at one mean-value k-point, away from Γ, VASP relaxed six defect structures with PBEsol, and then, with r²SCAN, the best at each charge that the defect held. A relaxation stops, often at its first step in the second functional, once it is predicted to gain under 4 meV more in the first or 8 meV in the second, and that gain is counted. One that runs out of steps may have up to 50 meV left. The size correction (after Kumagai and Oba) uses a static permittivity of 8.1 to 8.4 by axis.", "The remaining notes are on the crystal's structure and ground state.", "r²SCAN puts Cu's and Ag's filled d levels too high, so such a compound's gap is typically 0.6 to 1.1 eV too narrow, and can close."], "caution": "Some of these results are doubtful; see the notes after them.", "structure": {"cell": {"a": 11.871, "b": 5.365, "c": 5.369, "beta": 116.57}, "sites": [["Cu", "4c", 0.1321, 0, 0.8676], ["Al", "4c", 0.1274, 0.5205, 0.3839], ["Se", "2a", 0, 0.2625, 0], ["S", "2b", 0, 0.7578, 0.5], ["S", "4c", 0.2501, 0.2652, 0.7413]], "relaxed_in": "r²SCAN", "starting_structure": "a calculated one from the Open Quantum Materials Database"}, "values": {"stable_charges": null, "transition_levels": null}, "ground_state": {"method": "r²SCAN", "program": "our DFT code", "energy_above_hull_meV_per_atom": 5, "magnetic_order": "none"}, "notes_on_the_results": {"notes": ["VASP then ran DD-RSH-CAM on two of the defect's structures and on the perfect cell, with the atoms held. Those are the states that were stable in r²SCAN or might become so, and the hybrid hasn't tested any other charge. The valence-band top is the perfect cell's highest level, moved by r²SCAN's step from its k-point to the true top, and the gap of 3.6 eV is DD-RSH-CAM's by our DFT code. DD-RSH-CAM's share of exact exchange falls from 100% at short range to 16% at long range, which is the inverse of the crystal's electronic permittivity, and is half way between at 0.4 Å. In our tests DD-RSH-CAM gives Cu₂O its measured gap, but makes those of CuCl, CuBr and CuI 0.5 to 0.8 eV too wide.", "Its levels in DD-RSH-CAM aren't settled, since not every run finished soundly.", "Counting from the valence-band top, the study from r²SCAN's energies, in HSE06's gap of 2.8 eV, has (0/−1) shallow, about 0.16 eV from the valence-band top by a hydrogen-like model.", "These further numbers aren't settled. DD-RSH-CAM has only a state at a charge of −1, and so no level."]}, "run_times": {"this_property": ["Our DFT code, r²SCAN DFPT permittivity and Born charges with their ground state (8 atoms, 96 k-points, further k-points of its own for the field's response): 26 s on 16 vCPUs (AMD EPYC).", "Our DFT code, RPA@r²SCAN dielectric matrix at one q-point with its ground state (8 atoms, 4 k-points, 638 empty bands, 150 eV screening cutoff): 16 s on 16 vCPUs (AMD EPYC).", "Our DFT code, DD-RSH-CAM single point (8 atoms, 60 k-points): 66 s on 16 vCPUs (AMD EPYC).", "Our DFT code, DD-RSH-CAM's screened stand-in single point with band energies (8 atoms, 60 k-points, bands at 2 k-points): 70 s on 16 vCPUs (AMD EPYC).", "Our DFT code, r²SCAN single point (8 atoms, 60 k-points): 7 s on 4 vCPUs (AMD EPYC).", "Our DFT code, HSE06 single point with band energies (8 atoms, 60 k-points, bands at 2 k-points): 55 s on 16 vCPUs (AMD EPYC).", "Our DFT code, r²SCAN single point with band energies (8 atoms, 128 k-points, bands at 4 k-points): 12 s on 4 vCPUs (AMD EPYC).", "Our DFT code, r²SCAN DFPT Γ-point phonons, permittivity and Born charges with their ground state (8 atoms, 96 k-points, further k-points of its own for the field's response): 36 s on 16 vCPUs (AMD EPYC).", "pydefect, finite-size charge corrections, 6 runs: 2 s each on 4 vCPUs, summing to 12 s.", "Its runs, timed or not, include those on the perfect crystal, and the semilocal search for the defect's structures."]}}